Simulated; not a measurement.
{"formula": "KTiCl4", "space_group": "C2/c", "property": "relaxed structure and formation energy", "method": {"name": "r²SCAN+U+rVV10 (U = 1.4 eV on Ti)", "program": "dft", "known_error": "On oxides and halides with a U in our tests, it missed measured formation enthalpies by 0.03 eV per atom and volumes by 2% on average. Its competing phases and elements may have used any of our builds. Put on one zero, their energies agreed within 0.13 meV per atom in nine of ten, but about one magnetic run in fifty ended in another state."}, "notes": ["The hull is built from a list of measured and predicted phases of these elements, in the same method. Most of those were relaxed by a learned potential and then loosely by DFT, which in a few left the potential's cell as it was.", "The energies of the metals with a U, and of O₂, F₂ and Cl₂, each have a shift that is fitted to measured formation enthalpies.", "A label such as Cl1 counts that element's sites, in the structure's order.", "The formation energy is relative to bcc K, Ti's fitted energy and Cl₂'s fitted energy.", "Our list of phases has no other structure of this formula, so none was compared.", "In our tests on five chlorides and bromides, the gap in r²SCAN with a U was up to 1.5 eV too narrow.", "r²SCAN+U+rVV10 can choose the wrong magnetic order, or give one to a crystal that really has none.", "A U can give moments to a compound with one d electron that really has none, as it does the metal SrVO₃, and VO₂, whose ions really pair."], "caution": "Some of these results are doubtful; see the notes after them.", "values": {"formation_energy_eV_per_atom": -1.998, "energy_above_hull_meV_per_atom": 44, "band_gap_eV": 1.59, "gap_is_direct": false, "least_direct_gap_eV": 1.67, "density_g_per_cm3": 1.99, "volume_Å3_per_atom": 31.82, "magnetic_order": "ferromagnetic", "kind_of_order_is_decided_in_this_method": false, "net_moment_μB_per_formula_unit": 1.0, "dimensions_of_bonding": 3, "is_polar": false, "nearest_neighbours_Å": {"Ti–Cl": 2.35, "K–Cl": 3.04}, "neighbours": {"K": "6 Cl (2 at 3.04, 2 at 3.07 and 2 at 3.32 Å)", "Ti": "6 Cl (2 at 2.35 and 4 at 2.49 Å) [TiCl₆ octahedron, angles 84 to 95°]", "Cl1": "2 Ti at 2.49 Å (96° apart) and 1 K at 3.32 Å", "Cl2": "1 Ti at 2.35 Å and 2 K at 3.04 and 3.07 Å"}, "shortest_distances_of_other_pairs_Å": {"Ti–Ti": 3.7}, "lowest_mixture_of_other_formulas": [{"formula": "K3TiCl6", "space_group": "P2_1/c", "share_of_atoms": 0.556, "formation_energy_eV_per_atom": -2.157, "structure_is_from": "the Materials Project"}, {"formula": "TiCl3", "space_group": "P-1", "share_of_atoms": 0.444, "formation_energy_eV_per_atom": -1.898, "structure_is_from": "the Materials Project"}], "energy_above_that_mixture_meV_per_atom": 44}, "structure": {"cell": {"a": 9.472, "b": 13.666, "c": 6.376, "beta": 112.29}, "sites": [["K", "4e", 0, 0.2278, 0.25], ["Ti", "4e", 0, 0.5689, 0.25], ["Cl", "8f", 0.1512, 0.4364, 0.1663], ["Cl", "8f", 0.1741, 0.3151, 0.7164]], "relaxed_in": "r²SCAN+U+rVV10 (U = 1.4 eV on Ti)", "before_relaxation": {"source": "a calculated one from the Alexandria database", "space_group": "C2/c", "cell": {"a": 9.096, "b": 15.077, "c": 6.217, "beta": 105.72}, "sites": [["K", "4e", 0, 0.2403, 0.25], ["Ti", "4e", 0, 0.555, 0.25], ["Cl", "8f", 0.1563, 0.4397, 0.1459], ["Cl", "8f", 0.1703, 0.3341, 0.6846]]}}, "notes_on_the_results": {"notes": ["DFT reaches this structure both by itself and after a learned potential has taken the relaxation's first steps. No distortion of lower symmetry was looked for, except any that an order of spins or orbitals brings, so the crystal may be unstable against one.", "Through its 6 Cl, Ti shares edges with 2 Ti. That count leaves out K.", "The magnetic order is undecided, since the lowest states are too close to rank with confidence.", "The gap depends on the order: in r²SCAN+U+rVV10 and on the same k-points, another state, with opposed spins and no net moment, has a gap that is 0.05 eV wider.", "Occupations of the d shells' natural orbitals, out of 1 for each spin, with U = 1.4 eV on Ti: Ti, majority 0.99, 0.27, 0.23, 0.11, 0.10 and minority 0.24, 0.21, 0.10, 0.09, 0.06.", "The electrons with a U may settle in several states, and this is the lowest that a search found in this cell.", "The band gap is indirect, from the zone-boundary point k = (0, 1, 0) to Γ. Both edges of the gap belong to the majority spin. The least direct gap within one spin lies at a point near k = (0, 0.4, 0). Here k is in the reciprocal axes of the conventional cell."]}, "run_times": {"relaxation_and_ground_state": ["The learned potential PET-MAD, first guess at the structure, which DFT may not use (12 atoms): 12 s on 4 vCPUs (AMD EPYC).", "r²SCAN+U+rVV10 single point, 12 runs (12 atoms): from 11 s (24 k-points, light settings) to 28 s (24 k-points, spin-polarised) on 4 vCPUs (Intel Xeon), summing to 4.3 min.", "r²SCAN+U+rVV10 single point, 16 runs (spin-polarised): from 9 s (24 atoms, 12 k-points, light settings) to 68 s (24 atoms, 64 k-points) on 16 vCPUs, summing to 5.0 min.", "r²SCAN+U+rVV10 search for the lowest filling of the orbitals, 3 runs (12 atoms, spin-polarised, light settings): from 21 s (12 k-points) to 11 min (9 k-points) on 4 vCPUs (Intel Xeon), summing to 17 min.", "r²SCAN+U+rVV10 relaxation, 3 runs (12 atoms, spin-polarised): from 11 s (16 k-points, 6 steps) to 19 s (3×3×3 k-mesh, 2 steps) on 16 vCPUs (Intel Xeon), summing to 45 s.", "r²SCAN+U+rVV10 single point with band energies, 3 runs (12 atoms, 128 k-points, spin-polarised): from 16 s (bands at 17 k-points) to 52 s (bands at 30 k-points) on 16 vCPUs (Intel Xeon), summing to 1.7 min.", "Together these used 3.4 vCPU-hours."]}}